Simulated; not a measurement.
{"title": "Later ligand exchange, on hydroxylated wurtzite ZnO(0001), with 5.6 bridging OH per nm²: first GaEt₃ binds at O–H and loses Et as C₂H₆; and in this step the grafted group loses Et as C₂H₆ to another O–H", "sort": "later ligand exchange", "process": "Steps of this sort occur in a precursor's half-cycle of atomic layer deposition. These molecules and this surface are one of many combinations that were calculated for comparison, and need not be a working process.", "equation": "O–H* + O–GaEt₂* → (O)₂GaEt* + C₂H₆", "notation": "A star marks what is bound to the surface. The atoms before a grafted atom count the surface's hydrogens that its ligands have taken, and it may be bonded to more. Et is ethyl.", "surface": "hydroxylated wurtzite ZnO(0001), with 5.6 bridging OH per nm², carrying the product of O–H* + GaEt₃ → O–GaEt₂* + C₂H₆. Its Ga atom is bonded to one O and one OH of the face's own", "molecules": ["GaEt₃, triethylgallium (TEGa)", "C₂H₆, ethane"], "series": [{"series": "on several surfaces: first GaEt₃ binds at X–H and loses Et as C₂H₆; and in this step the grafted group loses Et as C₂H₆ to another X–H", "what_changes": "the surface", "here": "hydroxylated wurtzite ZnO(0001), with 5.6 bridging OH per nm²"}, {"series": "on hydroxylated wurtzite ZnO(0001), with 5.6 bridging OH per nm²: first GaL₃ binds at O–H and loses L as HL; and in this step the grafted group loses L as HL to another O–H", "what_changes": "the ligand L", "here": "Et"}, {"series": "on hydroxylated wurtzite ZnO(0001), with 5.6 bridging OH per nm²: GaEt₃ loses one Et after another, the first as it arrives from the gas", "what_changes": "the number of ligands already lost", "here": 1}], "method": {"slab": "The slab was cut from the bulk crystal, with 4 bilayers, of which the lowest 2 are held. It has one OH for every two top Zn, at places that were sought with the learned potential PET-MAD and ranked in r²SCAN+rVV10. Its back has H on half of the O, which fills its bands. The cell has r²SCAN+rVV10's own lattice constants. The slab is undoped, so the field of the crystal's spontaneous polarisation isn't screened by carriers. For this record DFT relaxed all but the 54 held atoms of the slab's 128 (GaZn₄₈C₄H₂₁O₅₄), in a periodic cell of 11.17 by 11.17 Å at 120° (1.08 nm²) that is 27.5 Å high.", "dft": "Plane-wave PAW DFT in our DFT code, with a cutoff of 540 eV (around which the plane waves fade out), the Γ point alone, Gaussian smearing of 0.01 eV and a dipole correction. Each gas is one molecule in a box, at the same cutoff. Structures were converged on r²SCAN+rVV10's own forces, to 0.03 eV/Å unless a doubt says otherwise, by our optimiser, in which a learned potential only chooses the next point. Each energy is then a single point with a search for lower electronic states, magnetic ones included. The values in HSE06-D3(BJ), rev-vdW-DF2, RPBE and ωB97M-V are such single points on r²SCAN+rVV10's structures, and not those methods' own minima or saddles. RPBE has no dispersion term, so can put a state that dispersion binds, as it does a large adsorbed molecule, far too high.", "search": "Paths were searched with the potential PET-MAD (PET-MAD-S 1.6, learned from r²SCAN without spin), with D3(BJ) added. From 14 choices of reacting atoms it relaxed 288 poses with the bonds half made, tried to climb from 42 of them to saddles, and drove the bonds from 20 other starts, and found 47 paths, repeats included. The choices were of these sorts: at an OH bonded to one Ga and one Zn, with that group's own hydrogen; at an OH bonded to three Zn, with that group's own hydrogen; at an OH bonded to two Zn, with that group's own hydrogen; at an OH bonded to one Ga and one Zn, with the proton of a neighbour, an OH bonded to two Zn; at an O atom bonded to four Zn, with the proton of a neighbour, an OH bonded to three Zn. A second learned potential made 192 further searches for saddles. The path that is given began as the second potential's proposal. 8 of the lowest paths were then tried in DFT. The record gives one that runs downhill from the gas if there is one, and otherwise the lowest, preferring those without side reactions. Each saddle has a negative curvature in DFT, and was followed down on both sides. A lower path, or another reaction altogether, may exist.", "zero_point_terms": "They are harmonic, from the vibrations of 18 atoms at and around the reacting bonds, with all the others held. Each is for r²SCAN+rVV10's own states, and needn't suit a method whose value is between others.", "warnings": "The optimiser's points go through the program's interface for dynamics, which can warn of a trajectory's energy whenever the search jumps to an unrelated structure. A real change of electronic state at a given structure shows against its single point, and is then listed as a doubt."}, "known_errors": ["This sort of step missed our check against measurements. Against 4 measured apparent activation energies, of silanes with silica's OH and of water with Al–CH₃, with zero-point terms added, r²SCAN+rVV10 was off by 0.27 eV on average (31% of their mean size), and too low in 2. On the same structures the error was 0.26 eV (30%) in HSE06-D3(BJ), 0.28 eV (33%) in rev-vdW-DF2, 0.48 eV (56%) in RPBE. Of 5 differences over 0.3 eV between those cases, r²SCAN+rVV10 had the right sign in 3, and was off by 0.45 eV (55%) on average. One reference was measured in supercritical CO₂, and one is our slope through two measured rates. No barrier of a metal precursor, or on a nitride, was checked. As a rough test of energies, one molecule's ligand exchanges in r²SCAN+rVV10 released this share of a whole cycle's measured heat, which includes the film's condensation: 72% for Al₂O₃.", "In 97 random steps of this kind, searched with one potential, a second search with twice the tries found a path more than 0.1 eV lower, or one with no barrier, in 16, where barriers averaged 0.9 eV. Three slower ones hadn't ended, and neither search can find a mechanism that wasn't among its routes.", "On our structures, mostly of non-metals, VASP's single points repeated 133 of r²SCAN+rVV10's barriers to 0.008 eV on average (1% of their mean size), and 159 reaction energies to 0.012 eV (1%). A finer k-mesh moved such values by under 0.01 eV on average (under 1%), and by 0.17 eV at most.", "Energies are electronic ones, extrapolated to no smearing, with no zero-point, thermal or entropy terms and no spin–orbit coupling. They hold for this slab and coverage, and the slab's size wasn't varied for this case."], "doubts": ["Some of these results are doubtful; see the notes after them."], "reacting_bonds": {"site_and_mechanism": "at an OH bonded to two Zn, with that group's own hydrogen", "bonds_to_form": ["H110–C123", "Ga114–O105"], "bonds_to_break": ["O105–H110", "Ga114–C123"]}, "outcome": "Two saddles were found on the path.", "values": [{"quantity": "barrier", "definition": "The energy of saddle 2 less that of the surface before the step. It's the path's largest rise from a minimum to a later saddle. The path itself starts 0.19 eV above the latter, and no barrier between those two was calculated.", "eV": {"r²SCAN+rVV10": 1.32, "HSE06-D3(BJ)": 1.37, "rev-vdW-DF2": 1.25, "RPBE": 1.05, "ωB97M-V": 1.56}, "agreement": "The slab's 4 methods with dispersion span 0.31 eV, or 23% of r²SCAN+rVV10's value.", "zero_point_term_to_add_eV": {"r²SCAN+rVV10": -0.11}}, {"quantity": "reverse barrier", "definition": "The energy of saddle 2 less that of the path's end. It's the largest such rise on the way back from the path's end.", "eV": {"r²SCAN+rVV10": 0.9, "HSE06-D3(BJ)": 0.82, "rev-vdW-DF2": 0.82, "RPBE": 0.86, "ωB97M-V": 1.02}, "agreement": "The slab's 4 methods with dispersion span 0.20 eV, or 22% of r²SCAN+rVV10's value.", "zero_point_term_to_add_eV": {"r²SCAN+rVV10": -0.12}}, {"quantity": "reaction energy", "definition": "The energy of the products apart less that of the surface before the step. It's negative where the step releases energy. The surface after was relaxed from this path's end, and may not be in its lowest form.", "eV": {"r²SCAN+rVV10": 0.79, "HSE06-D3(BJ)": 0.91, "rev-vdW-DF2": 0.7, "RPBE": -0.05, "ωB97M-V": 0.91}, "agreement": "The slab's 4 methods with dispersion agree on the sign, and span 0.21 eV, or 27% of r²SCAN+rVV10's value. RPBE, without dispersion, has the opposite sign to r²SCAN+rVV10.", "zero_point_term_to_add_eV": {"r²SCAN+rVV10": -0.02}}, {"quantity": "reaction energy to the lowest product found", "definition": "The same equation's energy, to the lowest product of a separate search over sites and conformers, which a learned potential proposed and DFT relaxed. No path to that product was calculated. This case's series take this value. Its route or site, before it relaxed: at an OH bonded to three Zn, with that group's own hydrogen. In it O107 is bonded to Ga114, Zn100, Zn95 and Zn93; Ga114 is bonded to O103, O107, C123 and O106.", "eV": {"r²SCAN+rVV10": 0.57, "HSE06-D3(BJ)": 0.66, "rev-vdW-DF2": 0.45, "RPBE": -0.34, "ωB97M-V": 0.66}, "agreement": "The slab's 4 methods with dispersion agree on the sign, and span 0.21 eV, or 37% of r²SCAN+rVV10's value. RPBE, without dispersion, has the opposite sign to r²SCAN+rVV10."}, {"quantity": "reaction energy before anything leaves", "definition": "The energy of the path's end less that of the surface before the step.", "eV": {"r²SCAN+rVV10": 0.42, "HSE06-D3(BJ)": 0.55, "rev-vdW-DF2": 0.43, "RPBE": 0.19, "ωB97M-V": 0.54}, "agreement": "The slab's 4 methods with dispersion agree on the sign, and span 0.13 eV, or 31% of r²SCAN+rVV10's value. RPBE, without dispersion, has the same sign as r²SCAN+rVV10.", "zero_point_term_to_add_eV": {"r²SCAN+rVV10": 0.01}}, {"quantity": "desorption energy of what leaves", "definition": "The energy of the products apart less that of the path's end. It includes the surface's relaxation afterwards, and no barrier to it was searched for.", "eV": {"r²SCAN+rVV10": 0.37, "HSE06-D3(BJ)": 0.36, "rev-vdW-DF2": 0.27, "RPBE": -0.23, "ωB97M-V": 0.37}, "agreement": "The slab's 4 methods with dispersion agree on the sign, and span 0.10 eV, or 27% of r²SCAN+rVV10's value. RPBE, without dispersion, has the opposite sign to r²SCAN+rVV10.", "zero_point_term_to_add_eV": {"r²SCAN+rVV10": -0.03}}], "rate_constants": {"about": "log₁₀ of rates in s⁻¹ over one saddle at one site, by harmonic transition-state theory. Each takes its method's energies, and r²SCAN+rVV10's quantum vibrations of the atoms that the zero-point terms cover, with those under 50 cm⁻¹ raised to that. The spread is that of the methods with dispersion. It isn't the whole error, since tunnelling, other paths, anharmonic motion and the other atoms' entropy are left out. None is given where a barrier is too low for the theory, or from a molecule that the method binds by under 3kT. They haven't been checked against measurements, and aren't rates of growth or etching.", "tables": [{"of": "From the surface before the step over saddle 2.", "rates": [{"celsius": 100, "log10_per_second": {"r²SCAN+rVV10": -3.6, "HSE06-D3(BJ)": -4.3, "rev-vdW-DF2": -2.6, "RPBE": 0.0, "ωB97M-V": -6.8}, "spread_in_decades": 4.2}, {"celsius": 200, "log10_per_second": {"r²SCAN+rVV10": -0.2, "HSE06-D3(BJ)": -0.7, "rev-vdW-DF2": 0.6, "RPBE": 2.7, "ωB97M-V": -2.7}, "spread_in_decades": 3.3}, {"celsius": 300, "log10_per_second": {"r²SCAN+rVV10": 2.1, "HSE06-D3(BJ)": 1.7, "rev-vdW-DF2": 2.7, "RPBE": 4.5, "ωB97M-V": 0.0}, "spread_in_decades": 2.7}, {"celsius": 400, "log10_per_second": {"r²SCAN+rVV10": 3.7, "HSE06-D3(BJ)": 3.3, "rev-vdW-DF2": 4.2, "RPBE": 5.7, "ωB97M-V": 1.9}, "spread_in_decades": 2.3}]}, {"of": "Backwards from the path's end over saddle 2. The molecule can desorb instead, so this doesn't rank gases by how readily they react.", "rates": [{"celsius": 100, "log10_per_second": {"r²SCAN+rVV10": 1.3, "HSE06-D3(BJ)": 2.4, "rev-vdW-DF2": 2.4, "RPBE": null, "ωB97M-V": -0.3}, "spread_in_decades": 2.7}, {"celsius": 200, "log10_per_second": {"r²SCAN+rVV10": 3.5, "HSE06-D3(BJ)": 4.3, "rev-vdW-DF2": 4.4, "RPBE": null, "ωB97M-V": 2.2}, "spread_in_decades": 2.2}, {"celsius": 300, "log10_per_second": {"r²SCAN+rVV10": 4.9, "HSE06-D3(BJ)": 5.6, "rev-vdW-DF2": 5.7, "RPBE": null, "ωB97M-V": 3.9}, "spread_in_decades": 1.8}, {"celsius": 400, "log10_per_second": {"r²SCAN+rVV10": 5.9, "HSE06-D3(BJ)": 6.5, "rev-vdW-DF2": 6.6, "RPBE": null, "ωB97M-V": 5.0}, "spread_in_decades": 1.6}]}]}, "notes": ["Where two minima follow each other on the path, the saddle between them wasn't located. They can differ in conformation or in bonding."], "states": {"about": "All of these are r²SCAN+rVV10's, unless a key names another method. An atom's number is its place in the cell, and a bonded neighbour is any atom within about 1.3 times the sum of the covalent radii, which at a saddle can be a mere contact. Energies count from the surface before the step, with any arriving gas far away. An imaginary wavenumber is from DFT's curvature along a direction that the optimiser's model gave, so its size is a lower limit. Stiff vibrations are the harmonic ones above 1300 cm⁻¹, of the atoms around the reacting bonds alone. A slab's gap and edges are those of the whole thin slab at its k-points, surface states and underside included, so they aren't the material's own. Where a molecule has no bound empty level, its LUMO is a state of its box. The dipole is the whole cell's, and is positive where its positive end is on top.", "in_order": [{"state": "the surface before the step", "is": "a minimum", "energy_eV": 0.0, "lengths_Å": {"H110–C123": 5.01, "Ga114–O105": 4.72, "O105–H110": 0.96, "Ga114–C123": 1.99}, "bonded_neighbours_Å": {"O105": "H110 0.96, Zn94 2.06, Zn99 2.08", "H110": "O105 0.96", "Ga114": "O103 1.89, O106 1.98, C116 1.98, C123 1.99", "C123": "H128 1.09, H127 1.10, C122 1.53, Ga114 1.99"}, "bader_charges_e": {"O105": -1.24, "H110": 0.54, "Ga114": 1.54, "C123": -0.34}, "gap_eV": {"r²SCAN+rVV10": 1.6, "HSE06-D3(BJ)": 2.7}, "band_edges_from_the_vacuum_eV": {"r²SCAN+rVV10": {"highest_filled": -5.22, "lowest_empty": -3.62}, "HSE06-D3(BJ)": {"highest_filled": -5.86, "lowest_empty": -3.16}}, "dipole_e_Å": -0.25}, {"state": "the path's start", "is": "a minimum", "energy_eV": 0.19, "lengths_Å": {"H110–C123": 5.27, "Ga114–O105": 3.89, "O105–H110": 0.96, "Ga114–C123": 1.99}, "other_bonds_since_the_reactants": "Zn99–O105 parted"}, {"state": "saddle 1", "is": "a saddle", "energy_eV": 1.13, "lengths_Å": {"H110–C123": 4.59, "Ga114–O105": 3.41, "O105–H110": 0.96, "Ga114–C123": 2.8}, "angles_deg": {"O105–H110–C123": 135, "Ga114–C123–H110": 156, "H110–O105–Ga114": 132, "C123–Ga114–O105": 143}, "imaginary_wavenumber_per_cm": 45, "bonded_neighbours_Å": {"O105": "H110 0.96, Zn94 1.91", "H110": "O105 0.96", "Ga114": "O103 1.76, O106 1.89, C116 1.95", "C123": "H127 1.10, H128 1.10, C122 1.54, Zn97 2.02"}, "bader_charges_e": {"O105": -1.25, "H110": 0.54, "Ga114": 1.62, "C123": -0.33}, "gap_eV": {"r²SCAN+rVV10": 1.32, "HSE06-D3(BJ)": 2.28}, "dipole_e_Å": -0.37, "other_bonds_since_the_reactants": "Zn97–C123 formed, and Zn95–O103, Zn96–O108, Zn97–O103 and Zn99–O105 parted"}, {"state": "intermediate 1", "is": "a minimum", "energy_eV": 0.35, "lengths_Å": {"H110–C123": 4.36, "Ga114–O105": 1.97, "O105–H110": 0.96, "Ga114–C123": 4.38}, "other_bonds_since_the_reactants": "Zn97–C123 formed, and Zn95–O103, Zn97–O103 and Zn99–O105 parted"}, {"state": "intermediate 2", "is": "a minimum", "energy_eV": 0.59, "lengths_Å": {"H110–C123": 2.25, "Ga114–O105": 1.91, "O105–H110": 0.96, "Ga114–C123": 4.49}, "other_bonds_since_the_reactants": "Zn98–O103 and Zn100–C123 formed, and Zn95–O103, Zn97–O103, Zn99–O105 and Zn100–O107 parted"}, {"state": "saddle 2", "is": "a saddle", "energy_eV": 1.32, "lengths_Å": {"H110–C123": 1.37, "Ga114–O105": 1.84, "O105–H110": 1.27, "Ga114–C123": 4.16}, "angles_deg": {"O105–H110–C123": 165, "Ga114–C123–H110": 22, "H110–O105–Ga114": 141, "C123–Ga114–O105": 25}, "imaginary_wavenumber_per_cm": 1161, "bonded_neighbours_Å": {"O105": "Ga114 1.84, Zn94 1.92", "H110": "C123 1.37", "Ga114": "O105 1.84, O103 1.85, O106 2.05, C116 1.96", "C123": "H128 1.10, H127 1.10, H110 1.37, C122 1.53, Zn100 2.23"}, "bader_charges_e": {"O105": -1.29, "H110": 0.44, "Ga114": 1.7, "C123": -0.34}, "gap_eV": {"r²SCAN+rVV10": 1.35, "HSE06-D3(BJ)": 2.45}, "dipole_e_Å": -0.4, "other_bonds_since_the_reactants": "Zn98–O103 and Zn100–C123 formed, and Zn95–O103, Zn97–O103, Zn99–O105 and Zn100–O107 parted"}, {"state": "the path's end", "is": "a minimum", "energy_eV": 0.42, "lengths_Å": {"H110–C123": 1.09, "Ga114–O105": 1.86, "O105–H110": 3.03, "Ga114–C123": 4.78}, "bonded_neighbours_Å": {"O105": "Ga114 1.86, Zn94 2.00, Zn98 2.23, Zn100 2.26", "H110": "C123 1.09", "Ga114": "O105 1.86, O103 1.86, O106 2.08, C116 1.96", "C123": "H128 1.09, H110 1.09, H127 1.10, C122 1.52"}, "bader_charges_e": {"O105": -1.3, "H110": -0.01, "Ga114": 1.68, "C123": 0.04}, "gap_eV": {"r²SCAN+rVV10": 1.44, "HSE06-D3(BJ)": 2.64}, "dipole_e_Å": -0.18, "other_bonds_since_the_reactants": "Zn98–O103, Zn98–O105, Zn100–O105 and Zn101–O103 formed, and Zn95–O103, Zn97–O103 and Zn99–O105 parted"}, {"state": "the surface after the step", "is": "a minimum", "lengths_Å": {"Ga114–O105": 1.86}, "stiff_vibrations_per_cm": [1451, 3019, 3058, 3787], "bonded_neighbours_Å": {"O105": "Ga114 1.86, Zn94 2.00, Zn98 2.23, Zn100 2.25", "Ga114": "O105 1.86, O103 1.86, O106 2.08, C116 1.96"}, "bader_charges_e": {"O105": -1.31, "Ga114": 1.68}, "gap_eV": {"r²SCAN+rVV10": 1.42, "HSE06-D3(BJ)": 2.62}, "band_edges_from_the_vacuum_eV": {"r²SCAN+rVV10": {"highest_filled": -4.95, "lowest_empty": -3.53}, "HSE06-D3(BJ)": {"highest_filled": -5.73, "lowest_empty": -3.1}}, "dipole_e_Å": -0.2, "other_bonds_since_the_reactants": "Zn98–O103, Zn98–O105, Zn100–O105 and Zn101–O103 formed, and Zn95–O103, Zn97–O103 and Zn99–O105 parted"}, {"state": "the leaving gas", "is": "a molecule of C₂H₆", "lengths_Å": {"H110–C123": 1.09}, "bonded_neighbours_Å": {"H110": "C123 1.09", "C123": "H128 1.09, H110 1.09, H127 1.09, C122 1.52"}, "bader_charges_e": {"H110": -0.02, "C123": 0.06}, "homo_lumo_gap_eV": {"r²SCAN+rVV10": 8.37, "HSE06-D3(BJ)": 8.77}}]}, "structures": {"about": "Positions in Å of the reacting groups and the atoms that hold them, with the vacuum along +z. The slab is periodic in its plane, so two bonded atoms may be printed a cell apart. The minima and saddles are r²SCAN+rVV10's.", "the path's start": "Zn94 0.87 4.80 15.56; Zn97 3.80 -0.13 15.33; Zn98 3.68 6.48 15.38; Zn100 3.71 3.16 15.35; O103 -0.23 9.51 16.61; O105 0.80 5.02 17.44; O106 -1.19 6.79 17.26; H110 0.71 4.22 17.96; Ga114 -0.80 8.50 18.12; C116 0.81 8.19 19.23; C122 1.98 -1.59 18.97; C123 2.98 -0.49 18.60; H124 1.86 -2.31 18.16; H125 2.33 -2.16 19.83; H126 0.99 -1.20 19.23; H127 3.07 0.24 19.41; H128 2.59 0.09 17.74", "saddle 1": "Zn94 0.92 4.78 15.53; Zn97 3.62 -0.13 15.69; Zn98 3.72 6.44 15.34; Zn100 3.75 3.07 15.36; O103 0.71 8.98 17.15; O105 0.74 4.96 17.42; O106 -1.24 6.60 17.34; H110 0.78 4.15 17.94; Ga114 -0.41 8.09 18.17; C116 -0.57 8.08 20.11; C122 2.17 -0.77 18.34; C123 3.11 0.21 17.62; H124 1.22 -0.84 17.81; H125 2.57 -1.78 18.41; H126 1.93 -0.45 19.36; H127 3.97 0.47 18.26; H128 2.58 1.18 17.54", "saddle 2": "Zn94 0.93 4.71 15.36; Zn97 3.67 -0.04 15.00; Zn98 3.53 6.50 15.67; Zn100 3.54 3.21 15.57; O103 2.29 7.63 16.90; O105 1.71 4.78 17.12; O106 -0.62 6.59 17.18; H110 2.49 3.79 17.25; Ga114 1.30 6.40 17.88; C116 1.13 6.69 19.81; C122 3.61 3.29 19.03; C123 3.15 2.68 17.70; H124 2.79 3.82 19.51; H125 4.00 2.55 19.74; H126 4.39 4.04 18.86; H127 3.94 2.01 17.34; H128 2.28 2.03 17.86", "the path's end": "Zn94 1.01 4.74 15.40; Zn97 3.62 -0.01 14.98; Zn98 3.53 6.42 15.53; Zn100 3.60 3.39 15.65; O103 2.44 7.87 16.79; O105 2.43 4.94 16.79; O106 -0.22 6.43 17.05; H110 1.64 2.19 17.80; Ga114 1.75 6.41 17.71; C116 1.59 6.47 19.67; C122 3.15 2.66 19.27; C123 2.51 1.72 18.26; H124 2.47 2.87 20.10; H125 4.06 2.23 19.70; H126 3.39 3.61 18.79; H127 3.21 1.46 17.46; H128 2.18 0.78 18.72"}, "notes_on_the_results": {"doubts": ["The step draws O103 and O105, which are to hold Ga114, from 5.6 to 2.9 Å apart. Its energies include any strain of that, and may be far lower at a closer pair."]}, "run_times": ["search for the lowest product with the learned potential PET-MAD and D3(BJ), 2 runs (128 to 136 atoms): 444 to 657 s each on 16 vCPUs (AMD EPYC).", "first guesses at the step's saddles with the learned potential PET-MAD and D3(BJ), 2 runs (128 to 136 atoms): 553 to 632 s each on 16 vCPUs (AMD EPYC, Intel Xeon).", "relaxations with a learned potential, and not DFT, 2 runs (120 to 128 atoms): 19 to 64 s each on one shared H100.", "checks of the proposed structures with the learned potential PET-MAD and D3(BJ), 3 runs (128 to 136 atoms): 51 to 174 s each on 8 vCPUs (AMD EPYC, Intel Xeon).", "r²SCAN+rVV10 relaxation in our DFT code, with the learned potential PET-MAD choosing the steps, 11 runs (114 to 128 atoms): 33 to 90 s each on 16 vCPUs (AMD EPYC, Intel Xeon).", "r²SCAN+rVV10 single point in our DFT code, with a search for lower electronic states, 17 runs (114 to 128 atoms): 41 to 380 s each on 16 vCPUs (AMD EPYC, Intel Xeon, Intel Xeon 6975P-C).", "r²SCAN+rVV10 relaxation of a molecule in our DFT code, with the learned potential PET-MAD choosing the steps, 3 runs (8 to 22 atoms): 28 to 37 s each on 8 vCPUs (AMD EPYC).", "r²SCAN+rVV10 single point of a molecule in our DFT code, with a search for lower electronic states, 3 runs (8 to 22 atoms): 21 to 35 s each on 8 vCPUs (AMD EPYC).", "search for the step's paths with the learned potential PET-MAD and D3(BJ) (128 atoms): 9,776 s on 16 vCPUs (AMD EPYC).", "searches for saddles and their ends with a learned potential, and not DFT, 3 runs (128 atoms): 34 to 481 s each on one shared H100.", "turning groups about their bonds, with no energies: 3 s on 4 vCPUs (Intel Xeon).", "r²SCAN+rVV10 search for saddles and their ends in our DFT code, with the learned potential PET-MAD choosing the steps (128 atoms): 8,446 s on 16 vCPUs (Intel Xeon).", "rev-vdW-DF2 single point in our DFT code, with a search for lower electronic states, 2 runs (120 to 128 atoms): 47 to 119 s each on 16 vCPUs (AMD EPYC, Intel Xeon).", "RPBE single point in our DFT code, with a search for lower electronic states, 2 runs (120 to 128 atoms): 36 s each on 16 vCPUs (AMD EPYC).", "HSE06-D3(BJ) single point in our DFT code, with a search for lower electronic states (120 atoms): 16 s on one H100.", "ωB97M-V single point in our DFT code, with a search for lower electronic states, 2 runs (120 to 128 atoms): 24 to 25 s each on one H100.", "rev-vdW-DF2 single point of a molecule in our DFT code, with a search for lower electronic states (8 atoms): 17 s on 8 vCPUs (AMD EPYC).", "RPBE single point of a molecule in our DFT code, with a search for lower electronic states (8 atoms): 11 s on 8 vCPUs (AMD EPYC).", "HSE06-D3(BJ) single point of a molecule in our DFT code, with a search for lower electronic states (8 atoms): 23 s on 8 vCPUs (AMD EPYC).", "ωB97M-V single point of a molecule in our DFT code, with a search for lower electronic states (8 atoms): 55 s on 8 vCPUs (AMD EPYC).", "HSE06-D3(BJ) single point in our DFT code, with a search for lower electronic states (128 atoms): 313 s on 16 vCPUs (Intel Xeon).", "rev-vdW-DF2 single points on 4 structures in our DFT code, with a search for lower electronic states (128 atoms): 313 s on 16 vCPUs (Intel Xeon).", "RPBE single points on 4 structures in our DFT code, with a search for lower electronic states (128 atoms): 164 s on 16 vCPUs (AMD EPYC).", "HSE06-D3(BJ) single points on 4 structures in our DFT code, with a search for lower electronic states (128 atoms): 59 s on one H100.", "ωB97M-V single points on 4 structures in our DFT code, with a search for lower electronic states (128 atoms): 114 s on one H100.", "r²SCAN+rVV10 force constants by finite differences in our DFT code, 5 runs (120 to 128 atoms): 775 to 1,791 s each on 16 vCPUs (AMD EPYC, Intel Xeon).", "r²SCAN+rVV10 force constants by finite differences in our DFT code (8 atoms): 160 s on 8 vCPUs (AMD EPYC)."]}